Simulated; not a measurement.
{"formula": "InNbCl6", "space_group": "C2/m", "property": "spin–orbit splittings at the band edges", "method": {"name": "r²SCAN with spin–orbit coupling", "program": "dft", "known_error": "In our tests on 11 semiconductors with no atom heavier than tellurium, r²SCAN's split-off energies were typically 5% under the measured ones (in Carrier and Wei, arXiv:cond-mat/0403409), while its gaps are usually too narrow, and its spin splittings have had only one test against measurement (Sakano et al., arXiv:1205.3005)."}, "notes": ["The bands, and so the gap, were made self-consistent with spin–orbit coupling, with no atom moved.", "The crystal has an inversion, which with time reversal keeps every level twofold, so no band's spins are split.", "Coordinates of k are in the reciprocal axes of the conventional cell.", "The remaining notes are on the crystal's structure and ground state.", "The gap of a halide in r²SCAN+rVV10 is typically 25 to 35% too narrow, by our tests."], "caution": "The crystal's structure or ground state is in some doubt; see the notes after the results.", "structure": {"cell": {"a": 7.88, "b": 9.241, "c": 6.189, "beta": 107.4}, "sites": [["In", "2a", 0, 0, 0], ["Nb", "2d", 0, 0.5, 0.5], ["Cl", "4i", 0.2166, 0, 0.5558], ["Cl", "8j", 0.0994, 0.3206, 0.7811]], "relaxed_in": "r²SCAN+rVV10", "starting_structure": "a guess, made by putting other elements into a known structure and scaling its cell"}, "values": {"r²SCAN_gap_without_the_coupling_eV": 1.87, "r²SCAN_gap_with_the_coupling_eV": 1.87, "valence_top_at": "zone-boundary point k = (1, 0, −0.5)", "conduction_bottom_at": "near k = (0.72, 0, 0.03)", "valence_spin_splitting_meV": 0, "valence_spin_splitting_coefficient_α_eV_Å": 0, "conduction_spin_splitting_meV": 0, "conduction_spin_splitting_coefficient_α_eV_Å": 0}, "ground_state": {"method": "r²SCAN+rVV10", "program": "dft", "energy_above_hull_meV_per_atom": 112, "magnetic_order": "none"}, "notes_on_the_results": {"notes": ["Without the coupling, neither edge is a threefold level that lies clear of the other bands, so no split-off energy is given.", "The remaining notes are on the crystal's structure and ground state.", "The crystal's relaxation moved far from the starting structure.", "The crystal's strongest bonds, judged by their lengths, formed layers before its relaxation, and now form a three-dimensional network."]}, "run_times": {"this_property": ["r²SCAN single point, 2 runs (8 atoms): 4 s (45 k-points) and 8 s (160 k-points) on 4 vCPUs (Intel Xeon).", "r²SCAN single point with band energies, 3 runs (8 atoms, 45 k-points): from 7 s (bands at 15 k-points) to 17 s (bands at 53 k-points) on 4 vCPUs (Intel Xeon), summing to 36 s.", "r²SCAN+SOC single point with band energies (8 atoms, 45 k-points, with a search for the band edges over many further k-points): 7 s on 16 vCPUs (Intel Xeon).", "Together these used 5.1 vCPU-minutes."]}}